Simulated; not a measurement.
{"formula": "CsK2TlBr6", "space_group": "R3", "property": "Bader charges", "method": {"name": "r²SCAN+rVV10, with Bader's analysis of the density", "program": "our DFT code", "known_error": "In our tests on over 100 crystals, our DFT code's and VASP's mean charges of an element differed by 0.01 e in the median, and by about 0.3 e at most, in perchlorates, where our DFT code's match a calculation with all the electrons."}, "notes": ["A Bader charge is not an oxidation state: in a salt it's usually smaller, and in an alloy it also counts how the atoms share the space.", "Our own script averages the atoms' charges, and gives any maximum of the density on a bond between two like atoms of a non-metal or metalloid to those atoms.", "The values leave out spin–orbit coupling.", "The remaining notes are on the crystal's structure and ground state.", "The gap of a halide in r²SCAN+rVV10 is typically 25 to 35% too narrow, by our tests."], "structure": {"cell": {"a": 8.107, "c": 20.812}, "sites": [["Cs", "3a", 0, 0, 0], ["K", "3a", 0, 0, 0.2009], ["K", "3a", 0, 0, 0.7248], ["Tl", "3a", 0, 0, 0.522], ["Br", "9b", 0.0597, 0.3733, 0.1144], ["Br", "9b", 0.0831, 0.7012, 0.2716]], "relaxed_in": "r²SCAN+rVV10", "starting_structure": "a calculated one from the Alexandria database"}, "values": {"mean_charges_e": {"Cs": 0.85, "K": 0.85, "Tl": 1.19, "Br": -0.62}, "mean_basin_volumes_Å3": {"Cs": 39.9, "K": 22.4, "Tl": 19.8, "Br": 43.9}}, "ground_state": {"method": "r²SCAN+rVV10", "program": "our DFT code", "energy_above_hull_meV_per_atom": 67, "magnetic_order": "none"}, "notes_on_the_results": {"notes": ["The basins leave out 7% of the cell, where the density is under 0.001 electrons per bohr³."]}, "run_times": {"this_property": ["Our DFT code, r²SCAN+rVV10 single point with Bader charges (10 atoms, 100 k-points): 38 s on 4 vCPUs (Intel Xeon)."]}}